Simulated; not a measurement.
{"material": "amorphous Zn₀.₉Hf₀.₁O₀.₈N₀.₂ on Ge", "family": "amorphous insulators on silicon, germanium and other cubic channels", "design": {"channel": "Ge", "host": "Zn", "guest": "Hf", "share": 0.1, "nitrogen": 0.2}, "what": "one periodic stack of amorphous Zn₀.₉Hf₀.₁O₀.₈N₀.₂ and Ge(001), with two interfaces", "formula": "Hf9Zn76Ge88N20O80", "method": "A stack is periodic, with two abrupt interfaces on Ge(001), and has no native oxide, interlayer, hydrogen or fixed charge. The insulator has just enough extra anions to take the electrons of the faces' cut bonds. The insulator was melted and quenched between the faces by the learned potential PET-MAD, with every mass set to 25 u, under restraints that keep the channel whole, its back bonds free of anions, the anions apart and the film unpolarised. Then r²SCAN relaxed it for up to about eight steps at one k-point, with the channel's inner planes held, and lined up the two sides by the potentials at their atoms. The insulator's edges are medians over 6 cells of the glass alone, which PET-MAD quenched and r²SCAN relaxed. They are from PBE0 with 1/ε∞ of exact exchange, in one snapshot of PET-MAD's zero-point and 300 K vibrations. The channel's edges are HSE06's at r²SCAN's lattice, with the valence edge raised as spin–orbit coupling raises r²SCAN's. The code is our DFT code, but for the channel's lattice and spin–orbit shift and the glass's ε∞, which are VASP's.", "check_against_measurements": {"summary": "This method failed its check, against internal photoemission from one group on 12 channels and photoemission from seven groups on silicon. Between channels, a change in the insulator's conduction edge over the channel's valence edge was 0.68 eV off (root mean square), where 0.5 was allowed and predicting no change gives 0.70. A change of insulator was 0.69 eV off for electrons, against 0.64, and 0.87 for holes, against 0.92. Without silica, both were about twice as far off as predicting no change. Against internal photoemission, the conduction edges of insulators other than silica lay 0.5 eV too low on silicon, on average, and 0.5 eV too high on germanium. Barriers for holes were 0.7 eV too high on average, and Al₂O₃'s and HfO₂'s on silicon 0.9 to 2.3 eV too high. Nine of the alloy channels weren't compared, SiGe among them. The channel's gap, which the barrier for electrons subtracts, is unchecked, as are the density, the permittivity and the bonds.", "properties": {}}, "caveats": ["The potential feels no long-range field, and it sets where the ions near the interface end up, and so the interface's dipole. Melting eight pairs again in r²SCAN moved their mean barriers by up to 0.7 eV, and the standard errors leave that out.", "A stack has a gap if r²SCAN gives it over 0.3 eV at its one k-point. The others are averaged in, and the mean is unsound if they are the majority.", "By our own rule, a cell is partly crystallised if its cations' strongest Bragg peak is over half a perfect crystal's. Glassy ones have 0.15 to 0.4 of it, and some lie between.", "The hybrid's gaps of these glasses can miss those of real films by about 2 eV either way. Silica's is 9.9 eV against a measured 8.9 (Afanas'ev and Stesmans, 2000)."], "this_stack": {"electron_barrier_ev": -0.523, "hole_barrier_ev": 2.432, "r2scan_gap_at_one_k_point_ev": 0.069}, "mean_of_all_stacks": {"electron_barrier_ev": 0.204, "hole_barrier_ev": 1.706, "percent_with_a_gap": 60.0}, "partly_crystallised": false, "strongest_bragg_peak_of_the_cations": 0.213, "mean_atom_of_the_channel_faces": {"bonds_to_insulator_anions": 2.062, "bonds_to_insulator_cations": 0.25, "bonds_along_the_face": 0.0, "share_with_under_four_bonds": 0.0}, "largest_force_left_ev_angstrom": 0.181, "quench_ps": 15.6, "structure_from_learned_potential": {"lattice_angstrom": [[11.361, 0.0, 0.0], [0.0, 11.361, 0.0], [0.0, 0.0, 34.414]], "sites_fractional": [["Ge", 0.9627, 0.9585, 0.4214], ["Ge", 0.2683, 0.2656, 0.4149], ["Ge", 0.0242, 0.5366, 0.4133], ["Ge", 0.2252, 0.7425, 0.4067], ["Ge", 0.5297, 0.0221, 0.4072], ["Ge", 0.7301, 0.2218, 0.4236], ["Ge", 0.4565, 0.5054, 0.4235], ["Ge", 0.7771, 0.7433, 0.4123], ["Ge", 0.1229, 0.376, 0.3751], ["Ge", 0.3813, 0.1347, 0.37], ["Ge", 0.108, 0.8824, 0.3702], ["Ge", 0.3712, 0.6251, 0.3702], ["Ge", 0.6203, 0.3824, 0.3826], ["Ge", 0.8733, 0.1202, 0.3786], ["Ge", 0.6343, 0.8658, 0.3721], ["Ge", 0.8849, 0.6222, 0.3673], ["Ge", 0.9976, 0.2475, 0.3341], ["Ge", 0.2495, 0.0032, 0.3318], ["Ge", 0.0008, 0.7525, 0.3276], ["Ge", 0.2463, 0.4964, 0.3306], ["Ge", 0.5082, 0.2607, 0.3318], ["Ge", 0.753, 0.9999, 0.3319], ["Ge", 0.5009, 0.7499, 0.3309], ["Ge", 0.7457, 0.4948, 0.3333], ["Ge", 0.125, 0.125, 0.2889], ["Ge", 0.375, 0.375, 0.2889], ["Ge", 0.125, 0.625, 0.2889], ["Ge", 0.375, 0.875, 0.2889], ["Ge", 0.625, 0.125, 0.2889], ["Ge", 0.875, 0.375, 0.2889], ["Ge", 0.625, 0.625, 0.2889], ["Ge", 0.875, 0.875, 0.2889], ["Ge", 0.0, 0.0, 0.2476], ["Ge", 0.25, 0.25, 0.2476], ["Ge", 0.0, 0.5, 0.2476], ["Ge", 0.25, 0.75, 0.2476], ["Ge", 0.5, 0.0, 0.2476], ["Ge", 0.75, 0.25, 0.2476], ["Ge", 0.5, 0.5, 0.2476], ["Ge", 0.75, 0.75, 0.2476], ["Ge", 0.125, 0.375, 0.2063], ["Ge", 0.375, 0.125, 0.2063], ["Ge", 0.125, 0.875, 0.2063], ["Ge", 0.375, 0.625, 0.2063], ["Ge", 0.625, 0.375, 0.2063], ["Ge", 0.875, 0.125, 0.2063], ["Ge", 0.625, 0.875, 0.2063], ["Ge", 0.875, 0.625, 0.2063], ["Ge", 0.0, 0.25, 0.1651], ["Ge", 0.25, 0.0, 0.1651], ["Ge", 0.0, 0.75, 0.1651], ["Ge", 0.25, 0.5, 0.1651], ["Ge", 0.5, 0.25, 0.1651], ["Ge", 0.75, 0.0, 0.1651], ["Ge", 0.5, 0.75, 0.1651], ["Ge", 0.75, 0.5, 0.1651], ["Ge", 0.125, 0.125, 0.1238], ["Ge", 0.375, 0.375, 0.1238], ["Ge", 0.125, 0.625, 0.1238], ["Ge", 0.375, 0.875, 0.1238], ["Ge", 0.625, 0.125, 0.1238], ["Ge", 0.875, 0.375, 0.1238], ["Ge", 0.625, 0.625, 0.1238], ["Ge", 0.875, 0.875, 0.1238], ["Ge", 0.9966, 0.0033, 0.0836], ["Ge", 0.2525, 0.2519, 0.0797], ["Ge", 0.0088, 0.4897, 0.0822], ["Ge", 0.2599, 0.7445, 0.0819], ["Ge", 0.5023, 0.9991, 0.0807], ["Ge", 0.7483, 0.2557, 0.0794], ["Ge", 0.5031, 0.4976, 0.0799], ["Ge", 0.7463, 0.7533, 0.0833], ["Ge", 0.1321, 0.376, 0.0349], ["Ge", 0.3817, 0.1278, 0.0386], ["Ge", 0.129, 0.8756, 0.0482], ["Ge", 0.3869, 0.6284, 0.036], ["Ge", 0.6155, 0.3694, 0.0344], ["Ge", 0.8796, 0.1282, 0.0397], ["Ge", 0.6228, 0.8703, 0.0381], ["Ge", 0.873, 0.6152, 0.049], ["Ge", 0.0286, 0.2194, 0.9954], ["Ge", 0.2301, 0.0071, 0.0042], ["Ge", 0.9868, 0.7585, 0.0145], ["Ge", 0.2745, 0.4926, 0.9926], ["Ge", 0.5183, 0.2096, 0.9852], ["Ge", 0.7528, 0.0051, 0.9982], ["Ge", 0.5348, 0.719, 0.9859], ["Ge", 0.7397, 0.5267, 0.0018], ["Hf", 0.5161, 0.7963, 0.7649], ["Zn", 0.6311, 0.4434, 0.6289], ["O", 0.3006, 0.0435, 0.5876], ["Zn", 0.1715, 0.4631, 0.9091], ["N", 0.6274, 0.9306, 0.7421], ["O", 0.8549, 0.0591, 0.7255], ["O", 0.6864, 0.6766, 0.9921], ["Zn", 0.436, 0.4958, 0.7746], ["Zn", 0.9845, 0.1254, 0.5808], ["Zn", 0.9586, 0.7383, 0.8761], ["Zn", 0.7284, 0.6509, 0.6623], ["Zn", 0.9249, 0.3064, 0.7828], ["O", 0.5601, 0.9936, 0.8902], ["O", 0.5763, 0.2981, 0.6003], ["O", 0.0402, 0.2939, 0.5076], ["Zn", 0.1697, 0.3258, 0.5442], ["O", 0.5421, 0.8386, 0.9495], ["Zn", 0.8135, 0.2862, 0.8494], ["Zn", 0.104, 0.7332, 0.8028], ["O", 0.0358, 0.6968, 0.9689], ["Zn", 0.2013, 0.3492, 0.7663], ["O", 0.7698, 0.5445, 0.6159], ["O", 0.0311, 0.5511, 0.8976], ["Zn", 0.0973, 0.7951, 0.4735], ["O", 0.6125, 0.6821, 0.8735], ["N", 0.3417, 0.3971, 0.4413], ["Zn", 0.4529, 0.6537, 0.8972], ["Zn", 0.0926, 0.0065, 0.6646], ["Zn", 0.0138, 0.3619, 0.6247], ["N", 0.9472, 0.6701, 0.8252], ["O", 0.2243, 0.4118, 0.709], ["O", 0.1546, 0.1658, 0.6698], ["O", 0.246, 0.9187, 0.6533], ["O", 0.8395, 0.2065, 0.5635], ["Zn", 0.6844, 0.8978, 0.917], ["Hf", 0.5256, 0.2077, 0.6554], ["O", 0.6353, 0.1053, 0.9803], ["Zn", 0.7692, 0.4952, 0.4724], ["Zn", 0.0726, 0.249, 0.8683], ["Hf", 0.2044, 0.9355, 0.5489], ["Zn", 0.5935, 0.1663, 0.9056], ["Zn", 0.3625, 0.3509, 0.6858], ["O", 0.5767, 0.3021, 0.9434], ["Zn", 0.4028, 0.1232, 0.5419], ["Zn", 0.388, 0.9428, 0.6218], ["Zn", 0.6501, 0.3534, 0.715], ["O", 0.4602, 0.9496, 0.4479], ["Zn", 0.9393, 0.6019, 0.6209], ["Zn", 0.7082, 0.6388, 0.9226], ["Zn", 0.2539, 0.9554, 0.7752], ["Zn", 0.292, 0.0052, 0.4571], ["N", 0.5783, 0.1357, 0.5324], ["N", 0.4279, 0.6154, 0.4657], ["O", 0.19, 0.8648, 0.8186], ["Zn", 0.3201, 0.1853, 0.9061], ["Zn", 0.0136, 0.0902, 0.7394], ["O", 0.0777, 0.5102, 0.6106], ["N", 0.1031, 0.7894, 0.5292], ["O", 0.5651, 0.6028, 0.5596], ["O", 0.3563, 0.3776, 0.9708], ["Zn", 0.6422, 0.8566, 0.5566], ["O", 0.5529, 0.6313, 0.6471], ["Zn", 0.2567, 0.5471, 0.4689], ["O", 0.8513, 0.478, 0.5264], ["N", 0.4344, 0.6307, 0.7417], ["Hf", 0.4069, 0.945, 0.9282], ["Zn", 0.4057, 0.36, 0.5861], ["O", 0.7099, 0.9793, 0.5896], ["Zn", 0.0142, 0.4759, 0.5026], ["Zn", 0.5229, 0.5608, 0.5075], ["Zn", 0.7516, 0.5785, 0.5586], ["O", 0.3378, 0.7753, 0.9019], ["Zn", 0.0903, 0.3037, 0.6962], ["O", 0.6166, 0.4337, 0.4905], ["N", 0.3358, 0.2842, 0.5424], ["O", 0.2643, 0.8303, 0.449], ["O", 0.6049, 0.8567, 0.5023], ["O", 0.0054, 0.0902, 0.8766], ["Zn", 0.3724, 0.3614, 0.8487], ["Zn", 0.397, 0.2176, 0.7653], ["O", 0.8033, 0.9985, 0.9452], ["N", 0.1161, 0.6403, 0.7558], ["Zn", 0.8661, 0.4573, 0.7029], ["O", 0.6592, 0.709, 0.787], ["Zn", 0.6126, 0.5183, 0.8517], ["Zn", 0.2737, 0.1036, 0.7051], ["Zn", 0.8971, 0.8845, 0.6353], ["O", 0.0654, 0.8427, 0.9053], ["Zn", 0.1421, 0.9771, 0.8805], ["Zn", 0.184, 0.7403, 0.9362], ["O", 0.9361, 0.4879, 0.4527], ["O", 0.8983, 0.8752, 0.9966], ["O", 0.8128, 0.7766, 0.9094], ["Zn", 0.7617, 0.7929, 0.488], ["O", 0.7195, 0.6566, 0.4524], ["Zn", 0.7498, 0.3647, 0.9247], ["O", 0.9459, 0.0517, 0.6322], ["N", 0.7926, 0.506, 0.9511], ["O", 0.6999, 0.1689, 0.6456], ["O", 0.2827, 0.7438, 0.5862], ["O", 0.2209, 0.3148, 0.8864], ["N", 0.1962, 0.6779, 0.6767], ["O", 0.521, 0.6032, 0.9474], ["Zn", 0.6586, 0.8114, 0.8395], ["O", 0.5118, 0.836, 0.5998], ["O", 0.0958, 0.2564, 0.5925], ["Zn", 0.0964, 0.1405, 0.4876], ["O", 0.5904, 0.1305, 0.8062], ["O", 0.131, 0.1056, 0.9791], ["O", 0.4219, 0.1189, 0.9472], ["Zn", 0.3241, 0.8408, 0.8506], ["O", 0.1735, 0.509, 0.5195], ["O", 0.8457, 0.1687, 0.8077], ["Hf", 0.7271, 0.0634, 0.7721], ["O", 0.7017, 0.2408, 0.7487], ["O", 0.9241, 0.6008, 0.6788], ["Zn", 0.8451, 0.7837, 0.7963], ["O", 0.8863, 0.7703, 0.7423], ["O", 0.9298, 0.3207, 0.6731], ["O", 0.7896, 0.7465, 0.544], ["N", 0.6223, 0.1129, 0.439], ["Zn", 0.9515, 0.7751, 0.55], ["O", 0.376, 0.8845, 0.7361], ["N", 0.1318, 0.6402, 0.4376], ["Zn", 0.8839, 0.0276, 0.8433], ["O", 0.359, 0.5128, 0.6091], ["Zn", 0.5024, 0.0149, 0.7152], ["Zn", 0.6167, 0.2741, 0.5026], ["O", 0.062, 0.2607, 0.7522], ["Zn", 0.2282, 0.1752, 0.6159], ["O", 0.7039, 0.5336, 0.7098], ["N", 0.3108, 0.0134, 0.8803], ["Zn", 0.2193, 0.55, 0.6389], ["Zn", 0.1837, 0.6497, 0.5493], ["Zn", 0.984, 0.5626, 0.7791], ["Zn", 0.7787, 0.8765, 0.7163], ["Zn", 0.6159, 0.2936, 0.7957], ["O", 0.0589, 0.986, 0.4612], ["Zn", 0.2879, 0.8114, 0.6962], ["Zn", 0.9217, 0.5128, 0.8547], ["O", 0.1577, 0.0137, 0.7339], ["N", 0.774, 0.9304, 0.8172], ["N", 0.3475, 0.3623, 0.7925], ["Hf", 0.4556, 0.058, 0.8397], ["O", 0.3445, 0.0849, 0.7967], ["O", 0.9683, 0.2591, 0.9498], ["Zn", 0.6318, 0.9149, 0.6362], ["O", 0.3657, 0.2592, 0.6343], ["O", 0.978, 0.3528, 0.8379], ["O", 0.761, 0.4437, 0.8667], ["O", 0.5086, 0.0217, 0.655], ["O", 0.4741, 0.8664, 0.8184], ["Zn", 0.7142, 0.5589, 0.767], ["O", 0.7761, 0.2727, 0.4708], ["Zn", 0.9478, 0.5687, 0.9455], ["O", 0.0831, 0.0535, 0.5417], ["Zn", 0.1568, 0.7781, 0.629], ["Hf", 0.4556, 0.6628, 0.5997], ["O", 0.8665, 0.4569, 0.7619], ["O", 0.5985, 0.4575, 0.7976], ["O", 0.4589, 0.2168, 0.8678], ["O", 0.2349, 0.5699, 0.9476], ["O", 0.325, 0.9804, 0.5134], ["Hf", 0.6869, 0.1521, 0.5814], ["N", 0.5351, 0.3872, 0.6772], ["N", 0.4258, 0.1734, 0.7121], ["O", 0.4542, 0.4831, 0.8787], ["Zn", 0.5887, 0.0238, 0.4886], ["Zn", 0.2597, 0.5947, 0.7272], ["N", 0.2464, 0.1722, 0.4581], ["Hf", 0.0231, 0.7144, 0.7076], ["O", 0.0126, 0.8671, 0.6808], ["Zn", 0.9302, 0.8671, 0.9419], ["Zn", 0.472, 0.4373, 0.9348], ["Zn", 0.4522, 0.7865, 0.4647], ["N", 0.8696, 0.8416, 0.4431], ["O", 0.2763, 0.9066, 0.9661], ["O", 0.7533, 0.8242, 0.662], ["Zn", 0.8529, 0.1505, 0.6695], ["O", 0.99, 0.7649, 0.6071], ["Zn", 0.3414, 0.2991, 0.4884], ["Zn", 0.8724, 0.2993, 0.5176], ["O", 0.7594, 0.2128, 0.8968], ["Zn", 0.8897, 0.133, 0.9238], ["Zn", 0.5176, 0.5575, 0.6978]]}, "structure_after_r2scan": {"lattice_angstrom": [[11.361, 0.0, 0.0], [0.0, 11.361, 0.0], [0.0, 0.0, 34.414]], "sites_fractional": [["Ge", 0.9622, 0.9592, 0.4202], ["Ge", 0.2661, 0.2667, 0.4126], ["Ge", 0.0158, 0.5289, 0.4111], ["Ge", 0.2159, 0.7445, 0.4073], ["Ge", 0.5227, 0.0236, 0.4063], ["Ge", 0.7235, 0.2235, 0.4217], ["Ge", 0.4487, 0.5062, 0.4223], ["Ge", 0.7784, 0.7413, 0.4117], ["Ge", 0.1207, 0.3735, 0.3736], ["Ge", 0.3786, 0.136, 0.3687], ["Ge", 0.1052, 0.8835, 0.3698], ["Ge", 0.3643, 0.6291, 0.3703], ["Ge", 0.6162, 0.3833, 0.382], ["Ge", 0.8677, 0.1197, 0.3785], ["Ge", 0.632, 0.8669, 0.3732], ["Ge", 0.8806, 0.6206, 0.3657], ["Ge", 0.9953, 0.245, 0.333], ["Ge", 0.2483, 0.0025, 0.3309], ["Ge", 0.9999, 0.7516, 0.3271], ["Ge", 0.245, 0.4966, 0.3301], ["Ge", 0.5079, 0.2603, 0.3308], ["Ge", 0.7508, 0.9982, 0.3316], ["Ge", 0.5005, 0.7495, 0.3309], ["Ge", 0.7422, 0.4928, 0.332], ["Ge", 0.125, 0.125, 0.2889], ["Ge", 0.375, 0.375, 0.2889], ["Ge", 0.125, 0.625, 0.2889], ["Ge", 0.375, 0.875, 0.2889], ["Ge", 0.625, 0.125, 0.2889], ["Ge", 0.875, 0.375, 0.2889], ["Ge", 0.625, 0.625, 0.2889], ["Ge", 0.875, 0.875, 0.2889], ["Ge", 0.0, 0.0, 0.2476], ["Ge", 0.25, 0.25, 0.2476], ["Ge", 0.0, 0.5, 0.2476], ["Ge", 0.25, 0.75, 0.2476], ["Ge", 0.5, 0.0, 0.2476], ["Ge", 0.75, 0.25, 0.2476], ["Ge", 0.5, 0.5, 0.2476], ["Ge", 0.75, 0.75, 0.2476], ["Ge", 0.125, 0.375, 0.2063], ["Ge", 0.375, 0.125, 0.2063], ["Ge", 0.125, 0.875, 0.2063], ["Ge", 0.375, 0.625, 0.2063], ["Ge", 0.625, 0.375, 0.2063], ["Ge", 0.875, 0.125, 0.2063], ["Ge", 0.625, 0.875, 0.2063], ["Ge", 0.875, 0.625, 0.2063], ["Ge", 0.0, 0.25, 0.1651], ["Ge", 0.25, 0.0, 0.1651], ["Ge", 0.0, 0.75, 0.1651], ["Ge", 0.25, 0.5, 0.1651], ["Ge", 0.5, 0.25, 0.1651], ["Ge", 0.75, 0.0, 0.1651], ["Ge", 0.5, 0.75, 0.1651], ["Ge", 0.75, 0.5, 0.1651], ["Ge", 0.125, 0.125, 0.1238], ["Ge", 0.375, 0.375, 0.1238], ["Ge", 0.125, 0.625, 0.1238], ["Ge", 0.375, 0.875, 0.1238], ["Ge", 0.625, 0.125, 0.1238], ["Ge", 0.875, 0.375, 0.1238], ["Ge", 0.625, 0.625, 0.1238], ["Ge", 0.875, 0.875, 0.1238], ["Ge", 0.9984, 0.0011, 0.0837], ["Ge", 0.2516, 0.2489, 0.079], ["Ge", 0.0066, 0.4894, 0.0827], ["Ge", 0.26, 0.7445, 0.0828], ["Ge", 0.5014, 0.9992, 0.0807], ["Ge", 0.7565, 0.2501, 0.0805], ["Ge", 0.499, 0.5007, 0.0815], ["Ge", 0.7446, 0.7546, 0.0833], ["Ge", 0.1207, 0.3676, 0.0344], ["Ge", 0.3818, 0.1262, 0.0366], ["Ge", 0.1302, 0.8734, 0.0481], ["Ge", 0.3779, 0.6226, 0.0362], ["Ge", 0.6292, 0.3801, 0.0408], ["Ge", 0.8795, 0.1184, 0.0375], ["Ge", 0.6128, 0.8633, 0.0381], ["Ge", 0.8753, 0.6189, 0.0494], ["Ge", 0.0261, 0.2077, 0.9909], ["Ge", 0.231, 0.0026, 0.0038], ["Ge", 0.9914, 0.7549, 0.0135], ["Ge", 0.2641, 0.4819, 0.9961], ["Ge", 0.5345, 0.237, 0.9977], ["Ge", 0.7369, 0.0026, 0.0004], ["Ge", 0.5272, 0.7063, 0.9884], ["Ge", 0.7453, 0.5257, 0.0034], ["Hf", 0.4901, 0.7568, 0.7652], ["Zn", 0.6002, 0.4098, 0.6298], ["O", 0.2208, 0.99, 0.5885], ["Zn", 0.1664, 0.4338, 0.9116], ["N", 0.6001, 0.8942, 0.7402], ["O", 0.8314, 0.0268, 0.7259], ["O", 0.6807, 0.667, 0.9901], ["Zn", 0.4158, 0.4577, 0.776], ["Zn", 0.9457, 0.1016, 0.5831], ["Zn", 0.9266, 0.7253, 0.8737], ["Zn", 0.6978, 0.6194, 0.6622], ["Zn", 0.9099, 0.2776, 0.7891], ["O", 0.5397, 0.9368, 0.882], ["O", 0.5425, 0.2674, 0.601], ["O", 0.0184, 0.2939, 0.5081], ["Zn", 0.137, 0.2757, 0.5481], ["O", 0.5257, 0.8214, 0.9508], ["Zn", 0.785, 0.2704, 0.8558], ["Zn", 0.0725, 0.7079, 0.8034], ["O", 0.0319, 0.6795, 0.9688], ["Zn", 0.1873, 0.3009, 0.7694], ["O", 0.737, 0.5132, 0.616], ["O", 0.0281, 0.5241, 0.8989], ["Zn", 0.0305, 0.7561, 0.4694], ["O", 0.5935, 0.6603, 0.8732], ["N", 0.3339, 0.3979, 0.4396], ["Zn", 0.4381, 0.6335, 0.8983], ["Zn", 0.0648, 0.9723, 0.6667], ["Zn", 0.9854, 0.3318, 0.6286], ["N", 0.917, 0.6414, 0.826], ["O", 0.1974, 0.3732, 0.7124], ["O", 0.1241, 0.1313, 0.6738], ["O", 0.2188, 0.8849, 0.6559], ["O", 0.8089, 0.1966, 0.565], ["Zn", 0.6635, 0.8755, 0.9194], ["Hf", 0.4914, 0.1691, 0.6572], ["O", 0.6374, 0.1217, 0.9856], ["Zn", 0.7605, 0.4823, 0.4708], ["Zn", 0.0389, 0.2303, 0.8829], ["Hf", 0.1511, 0.944, 0.5376], ["Zn", 0.5597, 0.1578, 0.9153], ["Zn", 0.3273, 0.3277, 0.6816], ["O", 0.5617, 0.3033, 0.9489], ["Zn", 0.388, 0.121, 0.5305], ["Zn", 0.3448, 0.9082, 0.617], ["Zn", 0.6172, 0.3222, 0.7134], ["O", 0.4484, 0.9556, 0.4469], ["Zn", 0.9091, 0.5702, 0.6212], ["Zn", 0.6911, 0.618, 0.9239], ["Zn", 0.2312, 0.9225, 0.7763], ["Zn", 0.2734, 0.0053, 0.4543], ["N", 0.5613, 0.1309, 0.5283], ["N", 0.4193, 0.6156, 0.4639], ["O", 0.1571, 0.8395, 0.82], ["Zn", 0.2991, 0.1501, 0.9057], ["Zn", 0.9886, 0.0547, 0.7415], ["O", 0.0455, 0.4763, 0.6115], ["N", 0.067, 0.7808, 0.5249], ["O", 0.538, 0.5721, 0.5606], ["O", 0.3543, 0.3669, 0.9788], ["Zn", 0.6063, 0.8356, 0.5552], ["O", 0.5218, 0.6123, 0.6502], ["Zn", 0.2473, 0.5523, 0.4658], ["O", 0.8363, 0.4706, 0.5262], ["N", 0.4052, 0.5936, 0.7434], ["Hf", 0.3877, 0.9155, 0.9266], ["Zn", 0.3736, 0.3273, 0.5875], ["O", 0.669, 0.9614, 0.5878], ["Zn", 0.0051, 0.4693, 0.5023], ["Zn", 0.5023, 0.5511, 0.5067], ["Zn", 0.723, 0.5557, 0.5589], ["O", 0.3126, 0.7456, 0.9014], ["Zn", 0.0608, 0.2704, 0.7007], ["O", 0.603, 0.4297, 0.4887], ["N", 0.3041, 0.2665, 0.5416], ["O", 0.2605, 0.8279, 0.4489], ["O", 0.5851, 0.8473, 0.4999], ["O", 0.9706, 0.0633, 0.8761], ["Zn", 0.3614, 0.3318, 0.8497], ["Zn", 0.3973, 0.1783, 0.7668], ["O", 0.7745, 0.9796, 0.9474], ["N", 0.0872, 0.6107, 0.7575], ["Zn", 0.8394, 0.4241, 0.7047], ["O", 0.637, 0.6745, 0.7846], ["Zn", 0.594, 0.4978, 0.8517], ["Zn", 0.2481, 0.0705, 0.7078], ["Zn", 0.8682, 0.8535, 0.636], ["O", 0.0405, 0.8191, 0.9028], ["Zn", 0.1145, 0.9528, 0.876], ["Zn", 0.1628, 0.708, 0.9314], ["O", 0.9287, 0.487, 0.4518], ["O", 0.904, 0.8708, 0.9954], ["O", 0.7927, 0.7593, 0.9099], ["Zn", 0.7372, 0.7727, 0.4887], ["O", 0.7182, 0.6494, 0.4499], ["Zn", 0.7256, 0.3535, 0.9286], ["O", 0.915, 0.0208, 0.6331], ["N", 0.7893, 0.4903, 0.9531], ["O", 0.6676, 0.1403, 0.6469], ["O", 0.2527, 0.688, 0.5918], ["O", 0.2033, 0.2833, 0.8901], ["N", 0.167, 0.643, 0.6777], ["O", 0.5126, 0.5894, 0.9485], ["Zn", 0.6181, 0.8088, 0.8439], ["O", 0.4759, 0.8052, 0.5962], ["O", 0.0648, 0.2238, 0.5967], ["Zn", 0.0757, 0.1587, 0.4794], ["O", 0.5526, 0.1025, 0.7992], ["O", 0.1368, 0.1016, 0.977], ["O", 0.4201, 0.0831, 0.9403], ["Zn", 0.297, 0.8165, 0.8504], ["O", 0.1637, 0.5147, 0.5142], ["O", 0.7906, 0.1639, 0.8103], ["Hf", 0.6935, 0.0293, 0.7687], ["O", 0.676, 0.204, 0.743], ["O", 0.8947, 0.5681, 0.6793], ["Zn", 0.8033, 0.7491, 0.7971], ["O", 0.8588, 0.7368, 0.7429], ["O", 0.9035, 0.2871, 0.6761], ["O", 0.7581, 0.727, 0.5446], ["N", 0.6171, 0.114, 0.4376], ["Zn", 0.9224, 0.7533, 0.5512], ["O", 0.3518, 0.8475, 0.7359], ["N", 0.1187, 0.6378, 0.4347], ["Zn", 0.8483, 0.011, 0.842], ["O", 0.3416, 0.474, 0.6152], ["Zn", 0.4699, 0.9716, 0.7131], ["Zn", 0.6032, 0.2677, 0.4978], ["O", 0.0398, 0.2223, 0.7571], ["Zn", 0.1921, 0.1325, 0.6193], ["O", 0.6768, 0.4969, 0.7095], ["N", 0.2856, 0.9848, 0.8781], ["Zn", 0.1911, 0.5299, 0.6344], ["Zn", 0.1646, 0.6519, 0.545], ["Zn", 0.9545, 0.5331, 0.7805], ["Zn", 0.748, 0.8353, 0.7158], ["Zn", 0.6297, 0.2602, 0.7951], ["O", 0.0536, 0.0003, 0.4595], ["Zn", 0.2607, 0.7743, 0.6969], ["Zn", 0.9069, 0.4897, 0.8589], ["O", 0.1309, 0.9766, 0.7352], ["N", 0.7456, 0.9081, 0.815], ["N", 0.3338, 0.3221, 0.7939], ["Hf", 0.4345, 0.0323, 0.8402], ["O", 0.3209, 0.0502, 0.7971], ["O", 0.9692, 0.2308, 0.9419], ["Zn", 0.5976, 0.8833, 0.6337], ["O", 0.3327, 0.2169, 0.6339], ["O", 0.9522, 0.3234, 0.8443], ["O", 0.7408, 0.4302, 0.8719], ["O", 0.4703, 0.9857, 0.6513], ["O", 0.4448, 0.8273, 0.8169], ["Zn", 0.6894, 0.5224, 0.7668], ["O", 0.7691, 0.2769, 0.469], ["Zn", 0.9443, 0.5496, 0.9461], ["O", 0.0339, 0.0645, 0.5364], ["Zn", 0.1256, 0.7517, 0.6302], ["Hf", 0.428, 0.6284, 0.6014], ["O", 0.8424, 0.4214, 0.7636], ["O", 0.5835, 0.4207, 0.7996], ["O", 0.4467, 0.1876, 0.8685], ["O", 0.2283, 0.5443, 0.9484], ["O", 0.2969, 0.9874, 0.5116], ["Hf", 0.6558, 0.1353, 0.5805], ["N", 0.5, 0.357, 0.6766], ["N", 0.4036, 0.1347, 0.712], ["O", 0.4341, 0.4601, 0.8801], ["Zn", 0.58, 0.0165, 0.4858], ["Zn", 0.2286, 0.5578, 0.7285], ["N", 0.2343, 0.1765, 0.4554], ["Hf", 0.9955, 0.6801, 0.7082], ["O", 0.9829, 0.8322, 0.6804], ["Zn", 0.9118, 0.8474, 0.9415], ["Zn", 0.448, 0.4282, 0.9372], ["Zn", 0.4351, 0.7889, 0.4634], ["N", 0.8797, 0.8306, 0.4437], ["O", 0.2675, 0.8952, 0.9675], ["O", 0.721, 0.7942, 0.6601], ["Zn", 0.8186, 0.1166, 0.672], ["O", 0.9599, 0.7332, 0.6069], ["Zn", 0.3131, 0.3122, 0.4888], ["Zn", 0.8513, 0.293, 0.5206], ["O", 0.7261, 0.1953, 0.9023], ["Zn", 0.8594, 0.1097, 0.9246], ["Zn", 0.4849, 0.5242, 0.6982]]}, "definitions": "The barrier for holes is the channel's valence edge less the insulator's, and that for electrons is the insulator's conduction edge less the channel's. By our own rule, the glass's valence edge passes over one filled level for every 20 anions, which in oxides usually puts it 0.2 to 0.7 eV under the highest, and with nitrogen can put it further. Its conduction edge passes over up to as many empty levels that are spread over fewer than ten atoms.", "run_times": ["r²SCAN and HSE06 on the channel's crystal in our DFT code (8 atoms): 44 s on 16 vCPUs (Intel Xeon).", "melt, quench and vibrations of the glass with PET-MAD, 6 runs (140 atoms): 2,527 to 3,465 s each on 4 vCPUs (AMD EPYC).", "r²SCAN relaxation of the glass in our DFT code, 6 runs (140 atoms): 494 to 1,724 s each on 16 vCPUs (AMD EPYC, Intel Xeon).", "levels of the glass in our DFT code, once with HSE06 and twice with dielectric-dependent PBE0, 6 runs (140 atoms): 813 to 2,065 s each on 16 vCPUs (AMD EPYC, Intel Xeon).", "melt and quench of the insulator on the channel with PET-MAD, 10 runs (273 atoms): 650 to 1,771 s each on 16 vCPUs (AMD EPYC, Intel Xeon).", "r²SCAN relaxation of the stack in our DFT code, 10 runs (273 atoms): 376 to 1,138 s each on 16 vCPUs (Intel Xeon)."]}